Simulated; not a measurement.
{"formula": "OsBr5", "space_group": "P-1", "property": "magnetic ground state among collinear orders", "method": {"name": "r²SCAN+rVV10", "program": "dft", "known_error": "On insulators without a U in our tests, it told rightly whether a magnet has a net moment or is an antiferromagnet in 124 of 135, missed measured ordered moments by 0.4 μB on average, and gave an order to 9 of 22 that really have none. Its competing phases and elements may have used any of our builds. Put on one zero, their energies agreed within 0.13 meV per atom in nine of ten, but about one magnetic run in fifty ended in another state."}, "notes": ["The moments are spins alone, and a site's is that within a sphere whose radius is about 0.4 of its atom's shortest bond. That holds only a third to three quarters of a 4d or 5d ion's spin.", "A label such as Br1 counts that element's sites, in the structure's order.", "The values with spin–orbit coupling rest on a further run, with no atom moved and the spins started along c. All the others leave it out.", "Without a U, the gap in r²SCAN+rVV10 of a compound with moments on an open d shell can be several times too narrow.", "With spin–orbit coupling a gap in r²SCAN+rVV10 is usually too narrow, so it needn't be nearer the real one than the gap without.", "The magnetic orders were compared without spin–orbit coupling, which is strong on Os, and can change which is lowest."], "caution": "Some of these results are doubtful; see the notes after them.", "structure": {"cell": {"a": 6.345, "b": 6.928, "c": 9.361, "alpha": 109, "beta": 90.65, "gamma": 116.96}, "sites": [["Os", "2i", 0.1038, 0.2128, 0.2154], ["Br", "2i", 0.0741, 0.8132, 0.5636], ["Br", "2i", 0.1205, 0.6117, 0.8484], ["Br", "2i", 0.2509, 0.1891, 0.9556], ["Br", "2i", 0.3158, 0.0121, 0.255], ["Br", "2i", 0.4539, 0.5852, 0.3389]], "relaxed_in": "r²SCAN+rVV10", "starting_structure": "a calculated one from the Open Quantum Materials Database"}, "values": {"magnetic_order": "antiferromagnetic", "kind_of_order_is_decided_in_this_method": true, "net_moment_μB_per_formula_unit": 0.0, "site_moments_μB": {"Os": [1.44, -1.44], "Br1": [0.14, -0.14], "Br2": [0.13, -0.13], "Br4": [0.11, -0.11], "Br5": [0.13, -0.13]}, "with_spin_orbit": {"sizes_of_spin_moments_μB": {"Os": 1.34}}, "without_it_on_the_same_k_points": {"sizes_of_spin_moments_μB": {"Os": 1.44}}, "list_of_orders": [{"order": "the ground state's order (spins opposed in all of the Os–Os pairs at 3.88 Å, none at 6.13 Å, all at 6.17 Å and all at 6.82 Å)", "energy_meV_per_magnetic_atom": -64}, {"order": "spins opposed in all of the Os–Os pairs at 3.88 Å, all at 6.13 Å, none at 6.17 Å and none at 6.82 Å", "energy_meV_per_magnetic_atom": -62}, {"order": "spins opposed in none of the Os–Os pairs at 3.88 Å, none at 6.13 Å, all at 6.17 Å and all at 6.82 Å", "energy_meV_per_magnetic_atom": -61}, {"order": "spins opposed in none of the Os–Os pairs at 3.88 Å, all at 6.13 Å, none at 6.17 Å and none at 6.82 Å", "energy_meV_per_magnetic_atom": -58}, {"order": "parallel spins", "energy_meV_per_magnetic_atom": 0}]}, "ground_state": {"method": "r²SCAN+rVV10", "program": "dft", "energy_above_hull_meV_per_atom": 0}, "notes_on_the_results": {"notes": ["By their coarse meshes of k-points, the list's energies can be several meV off.", "Some of its opposed spins lie within one molecule or ion, so they may only be paired there, with no long-range order.", "Spins are opposed in all of the Os–Os pairs at 3.91 Å. The spins form alternating (−1 1 2) layers, 3.2 Å apart.", "This is the lowest state found from 17 collinear starts. The list's distances and energies, per Os, are from rougher runs with fewer k-points, on the structure relaxed from parallel spins. With the two compared states relaxed and with the full k-points, this state lies 70 meV per Os below parallel spins. The list leaves out further states, from −57 up.", "By our own fit to the orders' energies, the couplings compete. So a non-collinear order, which this search leaves out, is likely to be lower."]}}